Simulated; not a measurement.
{"formula": "FeGeSe", "space_group": "P2_1/c", "property": "Bader charges", "method": {"name": "r²SCAN, with Bader's analysis of the density", "program": "our DFT code", "known_error": "In our tests on over 100 crystals, our DFT code's and VASP's mean charges of an element differed by 0.01 e in the median, and by about 0.3 e at most, in perchlorates, where our DFT code's match a calculation with all the electrons."}, "notes": ["A Bader charge is not an oxidation state: in a salt it's usually smaller, and in an alloy it also counts how the atoms share the space.", "Our own script averages the atoms' charges, and gives any maximum of the density on a bond between two like atoms of a non-metal or metalloid to those atoms."], "values": {"mean_charges_e": {"Fe": 0.27, "Ge": 0.28, "Se": -0.55}, "mean_basin_volumes_Å3": {"Fe": 11.1, "Ge": 15.7, "Se": 19.5}}, "structure": {"cell": {"a": 5.797, "b": 6.03, "c": 6.027, "beta": 118.43}, "sites": [["Fe", "4e", 0.2403, 0.005, 0.4981], ["Ge", "4e", 0.3467, 0.6571, 0.6946], ["Se", "4e", 0.1599, 0.1252, 0.8251]], "relaxed_in": "r²SCAN", "starting_structure": "a calculated one from the Alexandria database"}, "ground_state": {"method": "r²SCAN", "program": "our DFT code", "energy_above_hull_meV_per_atom": 215, "magnetic_order": "none"}, "notes_on_the_results": {"notes": ["The remaining notes are on the crystal's structure and ground state.", "At its size, the gap in r²SCAN is typically 20 to 40% too narrow, by our tests, and can be under half the real one."]}, "run_times": {"this_property": ["Our DFT code, r²SCAN single point with Bader charges (12 atoms, 220 k-points): 50 s on 4 vCPUs (AMD EPYC)."]}}